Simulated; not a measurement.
{"property": "capture of carriers at a defect's level", "host": "wurtzite GaN", "formula": "GaN", "space_group": "P6_3mc", "defect": "B on a site of Ga next to a vacancy of Ga", "symbol": "B_Ga–v_Ga", "level": "(+2/+1)", "method": "Every value is calculated by DFT, and not measured, in our plane-wave PAW DFT code. Each is under its method's name: the screened hybrid HSE06; DD-r²SCAN, which is r²SCAN with a share of 1/ε∞ = 0.184 of unscreened exact exchange; the middle-range hybrid HISS; or plain r²SCAN, whose gap is too narrow. The cell has 156 sites, on r²SCAN's lattice, with one mean-value k-point and smooth cutoffs centred on 480 eV (HSE06 and HISS) and 510 eV (DD-r²SCAN and r²SCAN). Each charge's start came from a search of many sites, shapes and spins in r²SCAN and HSE06, on an earlier build. HSE06 relaxed those starts. To find two states that a downhill path joins, one charge's structure is then given the other charge and relaxed. Each method relaxed both states at those spins, and followed each along the line through the minima, with closed shells kept unpolarised. Lower electronic states were searched for at both minima's structures, and not at the other points. The points take a looser SCF tolerance than the default, which moved a test's energy by under 0.2 meV. Where the carrier leaves its orbital on the defect, the difference of the two curves is extended as a straight line. Levels have Kumagai and Oba's correction (Phys. Rev. B 89, 195205), and count from that method's own band edges. The ions beyond the cell are added, as a second vibration that a point charge displaces, to the relaxation energies, Huang–Rhys factors, light, barriers and cross-sections. Cross-sections follow Alkauskas, Yan and Van de Walle (Phys. Rev. B 90, 075202), on each method's anharmonic curves. All take HSE06's electron–phonon coupling with the bands within 26 meV of the edge, uncorrected for the cell's charge, and a point charge's Sommerfeld factor at HSE06's harmonic mean mass. That analysis is by our own code. There is no spin–orbit coupling, dispersion term, vibrational entropy or narrowing of the gap by vibrations.", "lab_check": {"result": "This kind missed most of the marks that were set before it was compared with measurements. Only its levels passed. The figures are HSE06's, mostly for Si, Ge and GaN, and no gate oxide or silicon nitride was checked.", "levels": "Passed in HSE06 and DD-r²SCAN, and missed in the other two. 55 of 57 were found, and missed by 0.13 eV on average (10% of the gap), and by up to 0.67. DD-r²SCAN's missed by 0.13, HISS's by 0.18 and r²SCAN's by 0.28. Differences within a host missed by 0.14 eV, which is 90% of their mean size, though those over 0.2 eV had the right sign in 93% of pairs. The only three in oxides (Ga₂O₃ and ZnO) were all about 0.4 eV too shallow (34 to 71% of their depth). HSE06's gaps of GaN and AlN are 8% too narrow, and the other hybrids' 5 to 16% too wide. Oxides' gaps may be further off.", "relaxation_energies": "Missed. 20 were too large by 0.17 eV on average (53% of the measured mean), as an offset and not a factor, and the other hybrids' were larger still. In GaN about 0.07 eV of that comes from how the measured ones are defined. Changes within a host were good to 28%, and those over 0.1 eV had the right sign in 96% of pairs. Ten phonon energies were 37% too low, largely as they leave out the ions beyond the cell.", "light": "Missed. All 16 energies were too low, by 0.45 eV on average (17%; DD-r²SCAN's missed by 12% and HISS's by 11%) and by up to 1.3 in ZnO, though changes over 0.2 eV within a host all had the right sign. Ten widths in GaN were within 11% on average, but their order was unreliable.", "cross_sections": "Missed badly. 30 of 44 got a value. The 16 that release under three times their relaxation energy were off by a median factor of 10, and by up to 10⁵. The other 14 were off by a median factor of about 6,000, and by up to 10¹⁰ or more, nearly all too low, as were all 7 at attractive centres.", "barriers": "Missed. The cross-sections' own had a value for only 11, which missed by 0.02 eV on average, or as much as their size. Of the 16 classical barriers on the curves, 8 were under 0.1 eV, and the rest were 0.12 to 2.3 eV. So a high barrier or a small cross-section here doesn't show that the real capture is slow."}, "known_error": "A random sample, of 69 levels of 25 defects, was repeated in HSE06 in a cell about twice as large, at one k-point. In gaps over 2 eV the levels moved by 0.3% of the gap on average, the relaxation energies by 1.5% of their mean and the barriers by 5% of theirs. In narrower gaps those were 1.3%, 7% and 27%, the last mostly in a few cases. Cross-sections typically moved under twofold, but at worst by over 10⁵ (in Ge). By the later, fuller set of those repeats, about one in nine distances between the minima, and one in seven Huang–Rhys factors, moved by 10% or more. Searching 26 crossings in all coordinates changed their barriers by about 20% of their mean, and lowered 5 by over 0.1 eV. In a small cell, VASP's HSE06 repeated 172 sums of the two relaxation energies to 0.3% of their mean in the wider gaps, and to 0.5% in the narrower. In one more it ended in another electronic state, and was 55% higher. A barrier that rests on an extended curve is rough. Searching 61 defects again, with three times the random moves, found a lower state at 7 of their 183 stable charges (4%).", "definitions": "Q is the mass-weighted distance along the straight line from the higher charge's minimum (x = 0) to the lower's (x = 1). A charge's relaxation energy is its energy at the other's structure above its own minimum. Its phonon energy is from the cell's curvature along Q about that minimum, and its Huang–Rhys factor counts the phonons in its relaxation. A barrier on the curves is the least classical energy at which the two states meet, with the carrier at its band's edge. Tunnelling or a crossing off the line can make a real activation energy far lower, and a repulsive centre's field adds to it. Marcus's is (released − λ)²/4λ, for the mean relaxation energy λ, where the two are within twofold. A capture is inverted if it releases more than the final charge's relaxation energy. Light's energies are vertical ones, between the level and that band's edge. They're given where they lie in the gap and both charges keep the carrier on the defect, and don't show that it glows. A width is at half height, for a Gaussian. It takes one vibration along the line for all those in the cell, and so is narrower than they would give wherever soft and stiff ones both take part. A cross-section is for direct capture by many phonons alone, into one final structure, and is the coefficient over √(3kT/m), with the density-of-states mass. It leaves out capture through excited or hydrogen-like states, other vibrations, Auger capture and light, so a real one can be far larger. The carrier is taken to be in its band, though many oxides trap holes by themselves. A host's atom between the sites, with an empty site beside it, has sometimes just swung aside by about 1 Å, with its bonds whole. A small v is a vacancy.", "notes_with_values_in_HSE06_unless_they_name_another_method": ["Some of these results are doubtful; see the notes after them."], "band_gap_eV": {"HSE06": 3.21, "DD-r²SCAN": 3.69, "HISS": 4.06, "r²SCAN": 2.36}, "level_above_valence_band_eV": {"HSE06": 0.56, "DD-r²SCAN": 0.86, "HISS": 1.05, "r²SCAN": 0.0}, "distance_between_the_minima_u½Å": {"HSE06": 1.99, "DD-r²SCAN": 1.98, "HISS": 1.97, "r²SCAN": 1.77}, "longest_move_of_an_atom_Å": {"HSE06": 0.21, "DD-r²SCAN": 0.2, "HISS": 0.17, "r²SCAN": 0.2}, "part_of_each_relaxation_energy_from_ions_beyond_the_cell_eV": 0.14, "states": [{"charge": 2, "net_spin_μB": 1, "structure_in_HSE06": "One B lies on a 4-fold site of Ga, with 4 N at 1.55 to 1.60 Å. A 4-fold site of Ga is empty, 3.19 Å from the B. Of the host's other atoms, these have drawn together: N–N from 3.18 to 1.56 Å. Of the host's other atoms, these have drawn apart: Ga–N from 1.95 to 2.98 Å.", "relaxation_is_a_rough_one_from_an_extended_curve_in": "r²SCAN", "relaxation_energy_eV": {"HSE06": 0.65, "DD-r²SCAN": 0.68, "HISS": 0.75, "r²SCAN": 0.48}, "phonon_energy_meV": {"HSE06": 33, "DD-r²SCAN": 34, "HISS": 36, "r²SCAN": 32}, "Huang_Rhys_factor": {"HSE06": 17.0, "DD-r²SCAN": 17.0, "HISS": 18.0, "r²SCAN": 12.0}}, {"charge": 1, "net_spin_μB": 0, "structure_in_HSE06": "One B lies on a 4-fold site of Ga, with 4 N at 1.55 to 1.61 Å. A 4-fold site of Ga is empty, 3.19 Å from the B. Of the host's other atoms, these have drawn together: N–N from 3.18 to 1.56 Å. Of the host's other atoms, these have drawn apart: Ga–N from 1.95 to 2.96 Å.", "relaxation_energy_eV": {"HSE06": 0.62, "DD-r²SCAN": 0.66, "HISS": 0.75, "r²SCAN": 0.45}, "phonon_energy_meV": {"HSE06": 33, "DD-r²SCAN": 34, "HISS": 37, "r²SCAN": 30}, "Huang_Rhys_factor": {"HSE06": 16.0, "DD-r²SCAN": 17.0, "HISS": 18.0, "r²SCAN": 12.0}}], "electron_capture": {"reaction": "B_Ga–v_Ga(+2) + e⁻ → B_Ga–v_Ga(+1)", "centre": "attractive", "energy_released_eV": {"HSE06": 2.65, "DD-r²SCAN": 2.83, "HISS": 3.01, "r²SCAN": 2.37}, "barrier_rests_on_an_extended_curve_in": "HSE06, DD-r²SCAN, HISS and r²SCAN", "barrier_on_the_curves_eV": {"HSE06": "1.6 to over 2.5, by where the extension begins", "r²SCAN": "over 2.5"}, "Marcus's_barrier_eV": {"HSE06": 1.61, "DD-r²SCAN": 1.73, "HISS": 1.7, "r²SCAN": 1.94}, "emitted_light_eV": {"HSE06": 2.04, "DD-r²SCAN": 2.17, "HISS": 2.26, "r²SCAN": 1.91}, "its_width_at_0_K_eV": {"DD-r²SCAN": 0.4, "HISS": 0.43, "r²SCAN": 0.32}, "absorbed_light_that_frees_the_carrier_eV": {"DD-r²SCAN": 3.51, "HISS": 3.75}, "doubts_on_the_cross_section": "An attractive centre often captures much faster through its hydrogen-like states.", "direct_multiphonon_cross_section_at_300_K_cm²": {"DD-r²SCAN": "under 1e-24", "HISS": "under 1e-24", "r²SCAN": "under 1e-24"}, "in_HSE06": {"coupling_eV_per_u½Å": 0.011, "coupling_taken_at": "B_Ga–v_Ga(+1)", "Sommerfeld_factor_at_300_K": 15.0}}, "hole_capture": {"reaction": "B_Ga–v_Ga(+1) + h⁺ → B_Ga–v_Ga(+2)", "centre": "repulsive", "energy_released_eV": {"HSE06": 0.56, "DD-r²SCAN": 0.86, "HISS": 1.05, "r²SCAN": 0.0}, "barrier_on_the_curves_eV": {"HSE06": 0.0, "DD-r²SCAN": 0.01, "HISS": 0.03}, "Marcus's_barrier_eV": {"HSE06": 0.0, "DD-r²SCAN": 0.01, "HISS": 0.03, "r²SCAN": 0.12}, "emitted_light_eV": {"DD-r²SCAN": 0.18, "HISS": 0.3}, "absorbed_light_that_frees_the_carrier_eV": {"HSE06": 1.17, "DD-r²SCAN": 1.52, "HISS": 1.8, "r²SCAN": 0.45}, "doubts_on_the_cross_section": "The coupling was taken at a minimum beyond the stretch over which the curves follow one orbital, so it may be another orbital's.", "direct_multiphonon_cross_section_at_300_K_cm²": {"HSE06": 4.7e-18, "DD-r²SCAN": 4.5e-18, "HISS": 2.6e-18, "r²SCAN": 2.1e-20}, "its_range_among_the_hybrids_in_decades": 0.3, "in_HSE06": {"coupling_eV_per_u½Å": 0.0087, "coupling_taken_at": "B_Ga–v_Ga(+2)", "Sommerfeld_factor_at_300_K": 0.0056, "coefficient_at_300_K_cm³_per_s": 4.7e-11, "cross_section_cm²": {"150 K": 1.2e-18, "450 K": 8e-18}, "its_activation_energy_near_300_K_eV": 0.04}}, "agreement_between_methods": {"the_level_lies": {"in the gap's lower half": "HSE06, DD-r²SCAN and HISS", "outside the gap": "r²SCAN"}, "the_lower_barrier_on_the_curves_is": {"the hole's": "DD-r²SCAN, HISS and r²SCAN"}, "the_electron's_capture_is": {"inverted": "HSE06, DD-r²SCAN, HISS and r²SCAN"}, "the_hole's_capture_is": {"not inverted": "HSE06 and r²SCAN", "inverted": "DD-r²SCAN and HISS"}, "range_of_λ_among_the_hybrids_as_percent_of_its_mean": 17}, "atoms_in_HSE06": {"orbital_that_takes_the_carrier": "By Löwdin's projections at x = 0.5 and one k-point, which can make like atoms differ, it has 69% on N6 (mostly p), and 4% on the half of the atoms that is furthest from the defect.", "bonds_and_near_distances_that_change_most_Å_from_+2_to_+1": ["N7–N6 3.569 → 3.396", "N5–N6 3.536 → 3.376", "N1–N6 3.903 → 3.765", "Ga2–N6 1.943 → 1.878", "Ga1–N6 1.934 → 1.872", "Ga3–N6 1.939 → 1.878", "N3–Ga1 1.984 → 2.026", "Ga1–N8 1.976 → 2.017", "Ga3–N10 1.947 → 1.985"], "columns": "atom | place at x = 0, in Å from the defect's middle | move to x = 1, in Å | moments at x = 0 and 1, in μB | Bader charges likewise", "nearest_atoms": ["B1 | 1.59 0.07 0.05 | 0.00 0.00 0.01 | 0.00 0.00 | 2.21 2.21", "N1 | 0.86 -1.06 -0.73 | 0.01 0.00 0.00 | 0.00 0.00 | -1.26 -1.25", "N2 | 1.60 1.53 -0.57 | 0.00 0.00 0.00 | 0.00 0.00 | -1.82 -1.82", "N3 | 1.60 -0.01 1.64 | 0.00 0.00 0.00 | 0.00 0.00 | -1.81 -1.82", "N4 | 2.42 -1.06 -0.73 | 0.01 0.00 0.00 | 0.00 0.00 | -1.28 -1.28", "N5 | -1.60 1.99 -0.75 | 0.00 0.01 -0.01 | -0.76 -0.75 | -1.21 -1.21", "N6 | -1.60 -0.06 2.14 | -0.01 0.00 -0.21 | 0.76 0.00 | -1.21 -1.63", "N7 | -3.40 -1.09 -0.76 | 0.00 0.00 0.00 | 0.76 0.75 | -1.21 -1.22", "Ga1 | 0.07 -0.98 2.46 | -0.10 0.05 -0.04 | 0.03 0.00 | 1.69 1.68", "Ga2 | -3.24 -1.01 2.55 | 0.09 0.05 -0.04 | 0.03 0.00 | 1.70 1.69", "Ga3 | -1.60 1.84 2.56 | 0.00 -0.11 -0.04 | 0.02 0.00 | 1.70 1.69", "N8 | 0.02 -0.97 4.44 | 0.00 0.00 0.00 | 0.04 0.00 | -1.66 -1.68", "N9 | -3.19 -0.99 4.50 | 0.00 0.00 0.00 | 0.03 0.00 | -1.67 -1.68", "N10 | -1.60 1.79 4.51 | 0.00 0.00 -0.01 | 0.03 0.00 | -1.67 -1.69"]}, "curves_in_HSE06": {"columns": "x | Q in u½Å | the cell's energy in eV above its own minimum, of B_Ga–v_Ga(+2) | of B_Ga–v_Ga(+1). Brackets mark a point that the curve leaves out, as one charge's electrons are changing their state there or before it, and a dash one that wasn't obtained.", "points": ["-2.22 | -4.42 | 2.592 | –", "-1.63 | -3.23 | 1.396 | –", "-1.06 | -2.11 | 0.600 | –", "-0.52 | -1.03 | 0.142 | (0.677)", "0.00 | 0.00 | 0.000 | (0.472)", "0.25 | 0.50 | 0.033 | 0.276", "0.50 | 0.99 | 0.130 | 0.124", "0.75 | 1.49 | 0.289 | 0.031", "1.00 | 1.99 | 0.507 | 0.000", "1.53 | 3.04 | (1.105) | 0.143", "2.08 | 4.14 | (1.641) | 0.601", "2.65 | 5.27 | – | 1.398", "3.26 | 6.46 | – | 2.597"]}, "host_crystal": {"primitive_cell_Å": ["3.1839 0.0000 0.0000", "-1.5920 2.7574 0.0000", "0.0000 0.0000 5.1846"], "supercell_matrix": [[3, -1, 1], [-2, -3, 2], [1, -2, -2]], "nearest_image_Å": 12.6, "means_over_directions_in_r²SCAN": {"optical_permittivity": 5.43, "static_permittivity": 9.95, "mean_longitudinal_optical_phonon_meV": 91}, "masses_of_one_band_and_valley_in_HSE06": {"electron": {"density_of_states": 0.2, "harmonic_mean": 0.2}, "hole": {"density_of_states": 1.4, "harmonic_mean": 0.51}}}, "notes_on_the_results": {"notes_with_values_in_HSE06_unless_they_name_another_method": ["The search for starts, in HSE06 or r²SCAN, met a state well under its own lowest B_Ga–v_Ga(+2), at this charge or another, in which the host had rearranged further or another defect had formed. That state wasn't taken as a start.", "In the search for starts B_Ga–v_Ga(+2) had another spin within 0.1 eV, so its spin is undecided.", "B_Ga–v_Ga(+2) has opposed moments, and may be a broken-symmetry stand-in for its true spin state.", "This B_Ga–v_Ga(+1) lies 0.28 eV above the lowest that was found at that charge, which has a net spin of 2 μB against this one's 0. The level between the two charges' lowest states is at 0.28 eV from the valence band's edge.", "The search for starts, in HSE06 or r²SCAN, met a state well under its own lowest B_Ga–v_Ga(+1), at this charge or another, in which the host had rearranged further or another defect had formed. That state wasn't taken as a start.", "B_Ga–v_Ga(+1) has opposed moments, and may be a broken-symmetry stand-in for its true spin state.", "In HSE06 the range of the electron's barrier includes an extension from a point at which two orbitals seem to mix, which tends to be too high.", "In HSE06 the carrier changes its orbital on the defect between the minima. The curves keep to one orbital, so barriers beyond that change are less sure.", "In r²SCAN the level lies outside the gap, so one of the two charges would give up its carrier to a band."]}, "run_times": ["HSE06 relaxation and search for lower electronic states in our DFT code, 4 runs (155 atoms): 25 to 31 s each on one H100.", "HSE06 in our DFT code: both charges' relaxations, the points of both curves, and the searches for lower electronic states (155 atoms): 204 s on one H100.", "HSE06 relaxation of the perfect supercell, and band edges in the primitive cell, in our DFT code (156 atoms): 19 s on one H200.", "HSE06 electron–phonon couplings with the band edges in our DFT code (155 atoms): 170 s on one H100.", "DD-r²SCAN in our DFT code: both charges' relaxations, the points of both curves, and the searches for lower electronic states (155 atoms): 265 s on one H100.", "DD-r²SCAN relaxation of the perfect supercell, and band edges in the primitive cell, in our DFT code (156 atoms): 17 s on one H200.", "HISS in our DFT code: both charges' relaxations, the points of both curves, and the searches for lower electronic states (155 atoms): 253 s on one H100.", "HISS relaxation of the perfect supercell, and band edges in the primitive cell, in our DFT code (156 atoms): 28 s on one H200.", "r²SCAN in our DFT code: both charges' relaxations, the points of both curves, and the searches for lower electronic states (155 atoms): 1,460 s on 32 vCPUs (AMD EPYC 9755).", "r²SCAN relaxation of the perfect supercell, and band edges in the primitive cell, in our DFT code (156 atoms): 12 s on one H200."]}